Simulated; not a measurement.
{"formula": "Cs2NaCoO4", "space_group": "P2_1/m", "property": "refractive index and optical absorption", "method": {"name": "r²SCAN+U by independent particles, moved to HSE06's gap, without excitons, local fields, phonons or spin–orbit coupling", "program": "dft"}, "notes": ["The onsets share the error of HSE06's gap. In our tests on eight compounds of Cr, Fe, Co or Ni without moments, HSE06's gap was always wider than the measured one, by 0.5 to 2.3 eV, about as much as it lay above plain r²SCAN's.", "Coordinates of k are in the reciprocal axes of the conventional cell.", "The remaining notes are on the crystal's structure and ground state.", "In a compound of low-spin Fe, Co or Ni without moments, the gap in r²SCAN+U can be too wide as well as too narrow."], "caution": "Some of these results are doubtful; see the notes after them.", "values": {"refractive_index_at_long_wavelengths": 1.91, "electronic_permittivity": 3.64, "refractive_index_at_589_nm": 2.02, "refractive_index_at_589_nm_by_polarisation": {"along b": 1.98, "at 24° from a": 2.0, "at 27° from c": 2.06}, "birefringence_at_long_wavelengths": 0.061, "birefringence_at_589_nm": 0.078, "abbe_number": 8.0, "onset_of_direct_absorption_at_1_per_μm_eV": 2.96, "onset_above_band_gap_eV": 0.04, "onset_of_direct_absorption_at_10_per_μm_eV": 3.06, "direct_absorption_at_589_nm_per_μm": 0, "efficiency_of_an_ideal_solar_cell_0.5_μm_thick_by_direct_absorption_percent": 4.8}, "structure": {"cell": {"a": 6.026, "b": 6.115, "c": 8.188, "beta": 92.47}, "sites": [["Cs", "2e", 0.1473, 0.25, 0.1814], ["Cs", "2e", 0.699, 0.25, 0.4935], ["Na", "2e", 0.629, 0.25, 0.9719], ["Co", "2e", 0.2091, 0.25, 0.7584], ["O", "2e", 0.1995, 0.25, 0.5535], ["O", "2e", 0.9492, 0.25, 0.8279], ["O", "4f", 0.3498, 0.0288, 0.8329]], "relaxed_in": "r²SCAN+U (U = 2.3 eV on Co)", "starting_structure": "a guess, made by putting other elements into another crystal's structure, and relaxing or resizing it with learned potentials"}, "ground_state": {"method": "r²SCAN+U", "program": "dft", "energy_above_hull_meV_per_atom": 45, "magnetic_order": "none"}, "notes_on_the_results": {"notes": ["The shift to HSE06's gap, of 1.37 eV, is probably set by d or f levels. It would then be false for the other transitions, and this spectrum far from the real one.", "Every transition is moved up by 1.37 eV, which makes the least direct gap 2.93 eV, as in HSE06. That is also its band gap, to within 0.02 eV.", "The transition across r²SCAN+U's least direct gap, at the zone-boundary point k = (0.5, 0, 0), is forbidden or nearly so: its Kane energy 2|p|²/m is under 0.01 eV. No transition at that point up to 3.0 eV higher has a mean Kane energy of 1 eV.", "Some polarisation reaches 1 per μm at 2.94 eV, and at 3.03 eV all of them do, a spread of 0.09 eV. The first polarisation lies along b and the last at 18° from c, 90° apart.", "Up to 10 eV, the mean ε₂, smoothed by 0.1 eV, has 5 peaks, of which the lowest in energy and the most prominent are 3.5 at 3.3 eV, 4.5 at 4.6 eV, 4.8 at 5.9 eV and 5.6 at 7.1 eV.", "Sunlight (AM1.5G) offers 2.3 mA/cm² above the band gap of 2.92 eV, of which a film 500 nm thick on a mirror, with no reflection at its front, absorbs 2.0. With only the radiative loss of a perfect absorber with that gap, a film's efficiency would be 4.8%.", "If this gap lies between the filled and the empty d levels of Co, HSE06 may overstate it, since in pyrite it sets such levels over 1 eV farther apart than GW does (Zhang and Jiang, 2021, Front. Chem. 9, 747972). The onsets would then be too high, and the index too low."], "on_the_method": {"known_error": "In our test on pyrite, in which so large a shift was set by d levels, this method put the edge of absorption over 1 eV too high."}}, "run_times": {"this_property": ["HSE06 single point with band energies (16 atoms, 36 k-points, bands at 9 k-points): 16 s on 16 vCPUs (AMD EPYC).", "r²SCAN+U single point with independent-particle optics (16 atoms, 120 k-points, 60-point k-mesh for the optics, 138 bands, k·p interpolation between the k-points): 47 s on 16 vCPUs (Intel Xeon).", "r²SCAN+U single point with independent-particle optics (16 atoms, 120 k-points, 1 k-point for the optics, 36 empty bands): 41 s on 16 vCPUs (Intel Xeon).", "Together these used 28 vCPU-minutes."]}}